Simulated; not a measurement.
{"material": "amorphous SiO₂/largely crystalline HfO₂ with an oxide layer of 50% Dy and 50% Po", "family": "dipole layers between amorphous silica and largely crystalline hafnia", "design": {"dopant": "Dy", "codopant": "Po", "share": 50}, "added_cations_1e14_per_cm2": {"Dy": 3.63, "Po": 3.63}, "method": "Learned potentials made this structure. NEP89 quenched the two films, and PET-MAD relaxed them, and then, with every mass set to 25 u, melted the middle of the stack at 5000 K, held it at 3200 K for 4.5 ps, cooled it to 1400 K in 9 ps and then to 100 K, and relaxed it. r²SCAN in our DFT code at 500 eV (PAW, Γ point, dipole correction) then relaxed it for up to 12 steps, towards 0.12 eV/Å. Atoms tagged 0 stayed where the potentials put them, and those tagged 2 moved as one body. The undoped stacks' and crystalline oxides' values were calculated beforehand in our DFT code, with the same PAW files. A threshold shift is the vacuum step of a blank, which is the same stack with a layer of HfO₂, less this stack's. The learned potential is poor for open 4f shells, so it melted Y in place of Dy, and only the DFT relaxation tells the two apart. There Dy is trivalent, with its 4f electrons held in the core, so their levels are left out of the gap.", "check_against_measurements": "This method missed its check: for six elements, differences between mean shifts were 0.32 V off, where 0.25 was allowed and predicting no change gives 0.44. That supports a large change's direction, and not its size. The other quantities are unchecked. Measured with Dy alone, in other stacks: about −0.25 V from a 1 nm cap, of which an unknown share reached the interface (Van Elshocht et al., Journal of Vacuum Science and Technology B 27, 209, 2009). No measured shift was compared for Po.", "limits": "There is no silicon channel, gate metal or fixed charge, and the layer was put at the interface by hand. The potentials have no explicit long-range electrostatics. PET-MAD's energies favour large dipoles more than r²SCAN's do, so it probably exaggerates differences between layers. The slab's free faces can set its gap. The melt's height is fixed by an assumed volume for each oxide, which the added thickness mostly repeats.", "note": "This is one small glass. Its step scatters from glass to glass by 0.6 to 1.2 V, depending on the layer, so only the mean of many is a prediction. A state's shares are as our DFT code divides it among the atoms, and another division would give other shares.", "caution": "Some of these results are doubtful; see the notes after them.", "zero_of_the_shifts": "The blank only adds HfO₂ to HfO₂, which should shift nothing, yet its vacuum step lies 0.26 ± 0.05 V from that of the stack with no layer, for an unknown cause. So the zero of these shifts is unsure by about that much, and those from the blank were mostly more negative than the measured ones.", "threshold_shift_of_all_cells_V": {"mean": -0.681, "standard_error": 0.073, "cells": 126, "mean_from_the_stack_with_no_layer": -0.402}, "r2SCAN": {"vacuum_step_hafnia_less_silica_eV": 0.022, "slab_gap_eV": 2.877, "highest_filled_state_shares": {"O": 0.95, "Si": 0.0, "Hf": 0.04, "Po": 0.0, "Dy": 0.0}, "lowest_empty_state_shares": {"O": 0.46, "Si": 0.0, "Hf": 0.09, "Po": 0.45, "Dy": 0.0}, "threshold_shift_V": -1.547, "largest_force_left_eV_per_angstrom": 1.877, "dopants": {"Dy": {"effective_coordination_number": 5.37, "oxygen_bond_angstrom": 2.258, "share_of_its_oxygens_on_Si": 0.41, "share_of_its_oxygens_on_Hf": 0.59}, "Po": {"effective_coordination_number": 3.75, "oxygen_bond_angstrom": 2.109, "share_of_its_oxygens_on_Si": 0.24, "share_of_its_oxygens_on_Hf": 0.71}}, "Si_O_Si_bridges": 42, "oxygens_on_one_Si": 12, "O_O_bonds": 0}, "structure_from_the_learned_potentials": {"cell_angstrom": [10.5, 10.5, 29.0], "elements": "O Si Si O O O Si O O O O Si O Si Si O Si Si O O O Si Si O O O O O O O O O Si O O O Si Si O O O Si O O O O Si O Si O Si O O O O Si O O Si Si O O Si Si O O Si O Si O O O Hf O O Hf O O Hf O O O Hf Hf Hf O O Hf O O Hf O O Hf O O O Hf O O O O O O Hf Hf O O O O O O O O O O O Hf Hf O O O O O O Hf Hf O O Hf O O Hf Hf Hf O O O O Hf O Hf Hf Hf Po Dy O O O O Po O Dy Dy O O O O O O O Po O Dy Po O", "tags": "1101111001111010111110111011011110010100000000110000011001111100100100001221221122211221221112221111111221112112122212211121221222112222211112211111111111111111111111", "positions_angstrom": [[1.705, 2.502, 9.179], [1.587, 7.996, 9.321], [0.545, 3.571, 8.69], [3.724, 9.929, 12.472], [0.14, 4.494, 9.915], [3.52, 2.921, 16.823], [8.369, 9.235, 13.946], [4.433, 6.752, 5.103], [5.133, 9.379, 5.599], [7.878, 9.112, 10.048], [4.846, 5.516, 9.363], [7.926, 5.672, 10.67], [9.165, 0.117, 13.37], [8.955, 9.348, 6.74], [5.192, 10.428, 11.97], [5.259, 4.156, 5.159], [0.19, 5.714, 11.013], [7.335, 8.355, 11.408], [6.994, 6.411, 20.188], [6.829, 4.185, 13.136], [5.787, 1.216, 12.706], [8.358, 6.497, 7.993], [2.412, 9.172, 11.912], [6.916, 9.676, 14.454], [2.779, 1.498, 11.361], [4.256, 7.725, 7.541], [0.989, 9.829, 12.372], [0.472, 7.188, 10.212], [6.817, 6.023, 7.917], [5.124, 10.477, 10.347], [3.662, 5.872, 20.3], [8.462, 8.323, 12.582], [5.621, 0.943, 9.19], [9.848, 2.943, 7.716], [9.446, 10.3, 7.954], [1.303, 5.505, 12.147], [4.066, 5.213, 5.537], [3.078, 2.527, 10.108], [5.896, 3.523, 7.57], [5.955, 1.586, 5.644], [10.474, 4.151, 5.426], [6.244, 3.152, 6.024], [1.408, 8.662, 7.777], [2.59, 8.597, 5.536], [10.284, 9.016, 5.814], [8.441, 7.936, 7.314], [5.891, 5.065, 14.178], [9.614, 0.41, 10.658], [6.064, 0.06, 6.258], [7.864, 3.404, 5.837], [1.165, 8.214, 6.244], [2.559, 4.74, 5.09], [1.379, 4.453, 7.593], [7.305, 1.075, 9.309], [4.502, 2.17, 9.33], [1.242, 4.994, 6.041], [0.971, 6.608, 6.072], [2.652, 6.701, 9.291], [10.297, 0.383, 12.162], [8.57, 10.493, 9.45], [6.039, 9.02, 12.067], [7.114, 4.428, 9.937], [9.262, 3.897, 6.501], [3.867, 6.323, 8.33], [2.296, 9.103, 10.258], [5.434, 0.229, 7.757], [4.122, 8.143, 5.942], [8.755, 6.456, 9.506], [6.134, 4.733, 8.631], [9.126, 5.378, 7.143], [7.634, 10.082, 6.1], [3.843, 5.244, 7.136], [3.568, 5.038, 16.603], [5.419, 7.61, 22.094], [5.418, 10.333, 21.9], [3.401, 2.063, 18.605], [8.918, 7.609, 22.092], [7.17, 5.123, 23.855], [2.185, 10.373, 15.881], [6.874, 6.806, 11.145], [8.921, 10.332, 21.901], [0.168, 2.682, 23.905], [8.918, 3.83, 23.482], [9.096, 10.065, 19.791], [10.376, 4.259, 15.962], [3.668, 5.124, 23.855], [8.916, 2.358, 22.092], [6.228, 7.647, 18.62], [3.668, 7.932, 23.907], [7.168, 2.682, 23.91], [5.728, 0.176, 19.585], [2.364, 0.124, 17.974], [7.357, 1.24, 20.273], [8.92, 9.079, 23.484], [0.169, 7.931, 23.907], [0.169, 10.374, 23.858], [9.999, 6.063, 15.035], [1.708, 5.042, 19.755], [5.226, 5.797, 18.038], [4.707, 8.897, 19.077], [7.584, 4.042, 19.372], [3.036, 1.331, 14.382], [9.277, 5.35, 17.295], [0.167, 5.124, 23.855], [1.919, 3.829, 23.482], [8.424, 6.873, 16.116], [4.294, 9.986, 15.676], [4.828, 5.76, 13.176], [7.168, 10.372, 23.857], [5.289, 1.025, 17.847], [3.663, 6.754, 15.572], [8.92, 5.083, 21.898], [4.843, 3.052, 19.513], [1.919, 10.332, 21.9], [5.419, 5.084, 21.899], [5.419, 2.358, 22.095], [0.16, 6.428, 20.247], [5.419, 3.83, 23.482], [7.168, 6.494, 22.382], [0.349, 9.177, 19.487], [8.738, 0.609, 18.16], [6.887, 6.144, 14.925], [1.919, 2.358, 22.092], [2.562, 7.693, 12.524], [3.669, 2.682, 23.908], [3.668, 1.243, 22.383], [8.914, 5.679, 19.368], [7.169, 7.931, 23.909], [1.918, 5.083, 21.899], [1.919, 9.079, 23.483], [10.229, 4.098, 19.575], [10.242, 1.247, 20.26], [0.168, 6.494, 22.381], [5.419, 9.08, 23.484], [0.167, 1.243, 22.382], [1.918, 7.61, 22.091], [3.668, 10.373, 23.858], [2.093, 3.148, 19.453], [2.178, 5.53, 17.904], [9.029, 2.552, 19.208], [3.677, 0.67, 20.215], [7.168, 1.244, 22.384], [3.668, 6.494, 22.381], [5.504, 4.82, 19.798], [5.217, 8.301, 14.984], [9.161, 1.09, 16.123], [8.252, 7.327, 18.117], [1.578, 8.68, 15.354], [0.3, 1.893, 12.477], [9.176, 5.48, 11.684], [2.186, 2.582, 13.047], [9.752, 2.805, 17.304], [3.543, 5.915, 11.542], [5.042, 1.715, 15.695], [1.816, 4.659, 15.357], [5.125, 4.103, 15.237], [0.65, 0.972, 15.586], [7.178, 1.88, 15.139], [3.223, 3.912, 10.902], [6.387, 8.08, 16.624], [9.372, 3.167, 14.612], [2.393, 9.434, 19.704], [7.184, 9.223, 19.609], [1.555, 6.767, 14.431], [7.824, 2.449, 13.33], [9.096, 8.616, 15.238]]}, "structure_after_r2SCAN": {"cell_angstrom": [10.5, 10.5, 29.0], "elements": "O Si Si O O O Si O O O O Si O Si Si O Si Si O O O Si Si O O O O O O O O O Si O O O Si Si O O O Si O O O O Si O Si O Si O O O O Si O O Si Si O O Si Si O O Si O Si O O O Hf O O Hf O O Hf O O O Hf Hf Hf O O Hf O O Hf O O Hf O O O Hf O O O O O O Hf Hf O O O O O O O O O O O Hf Hf O O O O O O Hf Hf O O Hf O O Hf Hf Hf O O O O Hf O Hf Hf Hf Po Dy O O O O Po O Dy Dy O O O O O O O Po O Dy Po O", "tags": "1101111001111010111110111011011110010100000000110000011001111100100100001221221122211221221112221111111221112112122212211121221222112222211112211111111111111111111111", "positions_angstrom": [[1.649, 2.484, 9.191], [1.581, 8.027, 9.305], [0.545, 3.571, 8.69], [3.686, 9.977, 12.434], [0.095, 4.535, 9.868], [3.483, 2.868, 16.429], [8.282, 9.266, 13.822], [4.433, 6.752, 5.103], [5.133, 9.379, 5.599], [7.712, 9.098, 9.897], [4.859, 5.539, 9.35], [7.898, 5.669, 10.662], [9.138, 0.144, 13.325], [8.955, 9.348, 6.74], [5.164, 10.469, 11.941], [5.259, 4.156, 5.159], [0.154, 5.756, 10.952], [7.228, 8.374, 11.292], [6.727, 6.266, 19.759], [6.842, 4.19, 12.832], [5.834, 1.204, 12.681], [8.358, 6.497, 7.993], [2.392, 9.258, 11.804], [6.823, 9.648, 14.339], [2.684, 1.593, 11.449], [4.256, 7.725, 7.541], [0.95, 9.898, 12.241], [0.441, 7.242, 10.168], [6.817, 6.023, 7.917], [5.084, 10.484, 10.318], [3.382, 5.748, 19.774], [8.403, 8.408, 12.421], [5.56, 0.978, 9.183], [9.848, 2.943, 7.716], [9.446, 10.3, 7.954], [1.267, 5.578, 12.078], [4.066, 5.213, 5.537], [2.998, 2.536, 10.173], [5.896, 3.523, 7.57], [5.955, 1.586, 5.644], [10.474, 4.151, 5.426], [6.244, 3.152, 6.024], [1.408, 8.662, 7.777], [2.59, 8.597, 5.536], [10.284, 9.016, 5.814], [8.441, 7.936, 7.314], [5.965, 5.062, 13.912], [9.492, 0.298, 10.581], [6.064, 0.06, 6.258], [7.864, 3.404, 5.837], [1.165, 8.214, 6.244], [2.559, 4.74, 5.09], [1.379, 4.453, 7.593], [7.257, 1.113, 9.27], [4.431, 2.173, 9.339], [1.242, 4.994, 6.041], [0.971, 6.608, 6.072], [2.647, 6.732, 9.269], [10.207, 0.395, 12.038], [8.468, 10.476, 9.374], [5.926, 8.984, 11.987], [7.125, 4.411, 9.914], [9.262, 3.897, 6.501], [3.867, 6.323, 8.33], [2.288, 9.193, 10.158], [5.434, 0.229, 7.757], [4.122, 8.143, 5.942], [8.745, 6.462, 9.509], [6.134, 4.733, 8.631], [9.126, 5.378, 7.143], [7.634, 10.082, 6.1], [3.843, 5.244, 7.136], [3.518, 4.932, 16.176], [5.154, 7.473, 21.625], [5.153, 10.197, 21.431], [3.209, 1.97, 18.166], [8.654, 7.473, 21.623], [6.906, 4.987, 23.386], [2.346, 10.402, 15.475], [6.829, 6.802, 11.084], [8.656, 10.196, 21.432], [-0.097, 2.546, 23.436], [8.654, 3.694, 23.013], [8.806, 9.962, 19.288], [10.595, 4.371, 15.934], [3.403, 4.988, 23.386], [8.652, 2.222, 21.623], [6.002, 7.538, 18.239], [3.403, 7.796, 23.438], [6.903, 2.545, 23.442], [5.461, 0.046, 19.18], [2.114, 0.105, 17.516], [7.156, 1.086, 19.78], [8.655, 8.943, 23.015], [-0.096, 7.795, 23.438], [-0.095, 10.238, 23.389], [10.165, 6.155, 15.035], [1.476, 4.932, 19.318], [4.991, 5.619, 17.612], [4.444, 8.77, 18.644], [7.354, 3.892, 18.957], [3.274, 1.362, 14.177], [9.023, 5.192, 17.035], [-0.097, 4.988, 23.386], [1.654, 3.693, 23.013], [8.416, 6.831, 15.904], [4.28, 9.918, 15.46], [4.893, 5.867, 13.021], [6.904, 10.236, 23.389], [5.1, 0.915, 17.447], [3.528, 6.763, 15.301], [8.656, 4.947, 21.429], [4.659, 2.865, 19.143], [1.655, 10.196, 21.432], [5.154, 4.947, 21.43], [5.154, 2.222, 21.626], [-0.051, 6.336, 19.777], [5.154, 3.694, 23.013], [6.903, 6.358, 21.913], [0.099, 9.105, 18.969], [8.594, 0.55, 17.638], [7.013, 6.071, 14.645], [1.654, 2.222, 21.624], [2.553, 7.757, 12.353], [3.404, 2.546, 23.439], [3.404, 1.107, 21.914], [8.679, 5.558, 19.058], [6.904, 7.795, 23.44], [1.653, 4.947, 21.43], [1.654, 8.943, 23.014], [10.016, 3.966, 19.281], [10.006, 1.094, 19.807], [-0.097, 6.357, 21.912], [5.155, 8.944, 23.015], [-0.098, 1.107, 21.913], [1.654, 7.474, 21.622], [3.404, 10.237, 23.39], [1.944, 3.07, 19.051], [1.72, 5.14, 17.255], [8.862, 2.438, 18.801], [3.395, 0.55, 19.76], [6.903, 1.108, 21.915], [3.403, 6.358, 21.912], [5.318, 4.632, 19.368], [5.177, 8.172, 14.706], [9.357, 1.141, 15.697], [8.147, 7.312, 17.88], [1.517, 8.814, 14.965], [0.074, 1.946, 12.195], [9.158, 5.495, 11.669], [1.85, 2.486, 13.266], [9.895, 2.71, 16.999], [3.5, 5.919, 11.442], [5.21, 1.674, 15.325], [1.935, 4.554, 14.765], [5.143, 4.114, 14.949], [0.943, 1.304, 14.855], [7.404, 1.977, 14.913], [3.174, 3.998, 10.77], [6.264, 7.903, 16.313], [9.582, 3.316, 14.391], [2.091, 9.383, 19.267], [6.914, 9.12, 19.181], [1.551, 6.813, 14.164], [8.038, 2.585, 13.138], [9.069, 8.618, 15.061]]}, "notes_on_the_results": {"known_limit": "Where our DFT code holds a lanthanide's 4f shell in the core, it uses pslibrary's PAW files with an added f projector. That projector was set by agreement with VASP, so a repeat in VASP isn't wholly independent. "}, "run_times": ["melt and quench of 2 cells with the learned potential PET-MAD, 64 runs (166 atoms): 2,064 to 7,037 s each on 4 vCPUs (AMD EPYC, Intel Xeon).", "r²SCAN relaxation in our DFT code, 128 runs (166 atoms): 518 to 2,985 s each on 16 vCPUs (AMD EPYC, Intel Xeon).", "HSE06 single point in our DFT code, 4 runs (166 atoms): 875 to 1,582 s each on 16 vCPUs (AMD EPYC, Intel Xeon)."]}